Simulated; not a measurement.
{"formula": "PdPtSb", "space_group": "P4/nmm", "property": "relaxed structure and formation energy", "method": {"name": "r²SCAN", "program": "our DFT code", "known_error": "On compounds other than oxides and halides in our tests, it missed measured formation enthalpies by 0.06 eV per atom and volumes by 1.6% on average. Its competing phases and elements may have used any of our builds. Put on one zero, their energies agreed within 0.13 meV per atom in nine of ten, but about one magnetic run in fifty ended in another state."}, "notes": ["A learned potential took the relaxation's first steps, and DFT finished it. No distortion of lower symmetry was looked for, except any that an order of spins or orbitals brings, so the crystal may be unstable against one.", "The values with spin–orbit coupling rest on a further run, with no atom moved. All the others leave it out. In our tests on six compounds, our DFT code and VASP differed by 0.01 eV per atom on average in the coupling's effect on the formation energy.", "The hull is built from a list of measured and predicted phases of these elements, in the same method. Most of those were relaxed by a learned potential and then loosely by DFT, which in a few left the potential's cell as it was.", "In our tests the cohesive energies of 22 transition metals missed by 0.4 eV per atom on average, and a compound carries its elements' errors in proportion.", "The states at the Fermi level are averaged over about 0.1 eV.", "The formation energy is relative to fcc Pd (ferromagnetic in r²SCAN, unlike the real metal; the moments lower that metal by about 10 meV per Pd atom), fcc Pt and rhombohedral Sb.", "Our list of phases has no other structure of this formula, so none was compared."], "structure": {"origin_choice": 2, "cell": {"a": 4.088, "c": 6.545}, "sites": [["Pd", "2c", 0.25, 0.25, 0.3195], ["Pt", "2a", 0.75, 0.25, 0], ["Sb", "2c", 0.25, 0.25, 0.7201]], "relaxed_in": "r²SCAN", "before_relaxation": {"source": "a calculated one from the Alexandria database", "space_group": "P4/nmm", "origin_choice": 2, "cell": {"a": 4.093, "c": 6.653}, "sites": [["Pd", "2c", 0.25, 0.25, 0.3187], ["Pt", "2a", 0.75, 0.25, 0], ["Sb", "2c", 0.25, 0.25, 0.7171]]}}, "values": {"formation_energy_eV_per_atom": -0.311, "energy_above_hull_meV_per_atom": 99, "cohesive_energy_eV_per_atom": 4.42, "band_gap_eV": 0.0, "states_at_fermi_level_per_eV_per_atom": 0.69, "unenhanced_sommerfeld_coefficient_mJ_per_K2_per_mol_of_atoms": 1.62, "density_g_per_cm3": 12.86, "volume_Å3_per_atom": 18.22, "magnetic_order": "none", "formation_energy_with_spin_orbit_eV_per_atom": -0.287, "band_gap_with_spin_orbit_eV": 0.0, "states_at_fermi_level_with_spin_orbit_per_eV_per_atom": 0.67, "dimensions_of_bonding": 3, "is_polar": false, "nearest_neighbours_Å": {"Pd–Sb": 2.62, "Pt–Sb": 2.74}, "neighbours": {"Pd": "5 Sb (1 at 2.62 and 4 at 2.90 Å) and 4 Pt at 2.92 Å", "Pt": "4 Sb at 2.74 Å, 4 Pt at 2.89 Å and 4 Pd at 2.92 Å [cuboctahedron]", "Sb": "5 Pd (1 at 2.62 and 4 at 2.90 Å) and 4 Pt at 2.74 Å"}, "shortest_distances_of_other_pairs_Å": {"Pd–Pd": 3.73}, "lowest_mixture_of_other_formulas": [{"formula": "Pt3Sb2", "space_group": "R32", "share_of_atoms": 0.469, "formation_energy_eV_per_atom": -0.387, "structure_is_from": "our own calculations"}, {"formula": "Pd8Sb3", "space_group": "R-3c", "share_of_atoms": 0.458, "formation_energy_eV_per_atom": -0.45, "structure_is_from": "the Materials Project"}, {"formula": "Pt5Sb2", "space_group": "Cmcm", "share_of_atoms": 0.073, "formation_energy_eV_per_atom": -0.302, "structure_is_by_analogy": true}], "energy_above_that_mixture_meV_per_atom": 99}, "notes_on_the_results": {"notes": ["No lower state came from starting with parallel or opposed spins."]}, "run_times": {"relaxation_and_ground_state": ["The learned potential PET-MAD, first guess at the structure, which DFT may not use (6 atoms): 12 s on 4 vCPUs (AMD EPYC).", "Our DFT code, r²SCAN single point, 11 runs: from 9 s (6 atoms, 294 k-points, light settings) to 26 s (12 atoms, 144 k-points, spin-polarised, light settings) on 4 vCPUs (Intel Xeon), summing to 3.1 min.", "Our DFT code, r²SCAN single point (12 atoms, 144 k-points, spin-polarised, light settings): 15 s on 16 vCPUs (Intel Xeon).", "Our DFT code, r²SCAN relaxation (6 atoms, 384 k-points, 5 steps): 24 s on 4 vCPUs (Intel Xeon).", "Our DFT code, r²SCAN relaxation (6 atoms, 810 k-points, 5 steps): 19 s on 16 vCPUs (Intel Xeon).", "Our DFT code, r²SCAN single point with band energies (6 atoms, 384 k-points, bands at 193 k-points): 15 s on 4 vCPUs (Intel Xeon).", "Our DFT code, r²SCAN single point with density of states (6 atoms, 245 k-points, 1,960-point k-mesh for the density of states): 12 s on 4 vCPUs (Intel Xeon).", "Our DFT code, r²SCAN+SOC single point with density of states (6 atoms, 245 k-points, 1,960-point k-mesh for the density of states): 18 s on 16 vCPUs (Intel Xeon).", "Together these used 31 vCPU-minutes."]}}